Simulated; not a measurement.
{"material": "amorphous Ga₀.₆Er₀.₄O₁.₀₉N₀.₂₇ on 4H-SiC", "family": "amorphous insulators on GaN and silicon carbide", "design": {"channel": "4H-SiC", "host": "Ga", "guest": "Er", "share": 0.4, "nitrogen": 0.2}, "what": "one cell of amorphous Ga₀.₆Er₀.₄O₁.₀₉N₀.₂₇", "formula": "Er20Ga30N14O54", "method": "Quenched from the melt with the learned potential PET-MAD, which also gave the vibrations, and relaxed with its cell in r²SCAN (our DFT code). The gap with vibrations is from one snapshot, so its difference from the gap at rest is noisy. A gap is at Γ. It passes over one filled level for every 20 anions, and up to as many empty ones that are spread over fewer than ten atoms. The optical permittivity is from r²SCAN in VASP.", "check_against_measurements": {"summary": "Barriers for holes were compared with 18 photoemission values from three groups, mostly of simple oxides on GaN. A change of insulator within one group's values was 0.63 eV off, against 1.03 eV for predicting no change, but among the metal oxides alone it was hardly better than predicting no change. Barriers for electrons failed the same check (1.6 eV off, no better than no change), and oxynitrides, the interface's own dipole and the other properties are unchecked.", "properties": {"barrier for holes": {"bar": "missed, with an error in a change of 0.63 eV, where 0.5 was allowed and predicting no change gives 1.03", "least_change_taken_as_resolved": "0.65 eV"}}, "failed": {"barrier for electrons": "an error in a change of 1.63 eV, against a bar of 0.50 and 1.60 for predicting no change"}}, "known_limit": "Against 12 measured cases on GaN and SiC, ten of this method's conduction edges were within about 0.8 eV, as often high as low. MgO's was about 3 eV too low, and that of an oxide of Al and Ti 1.5 eV too high. So a change in the barrier for electrons between insulators was no better than predicting none. Where our DFT code holds a lanthanide's 4f shell in the core, it uses pslibrary's PAW files with an added f projector. That projector was set by agreement with VASP, so a repeat in VASP isn't wholly independent.", "caveats": ["The learned potential treated Er as Y. DFT has Er with its 4f shell in the core, so the edges leave out any 4f levels.", "By our own rule, a cell is partly crystallised if its cations' strongest Bragg peak is over half a perfect crystal's. Glassy ones have 0.15 to 0.4 of it, and some lie between.", "The hybrid's gaps of these glasses can miss those of real films by about 2 eV either way. Silica's is 9.9 eV against a measured 8.9 (Afanas'ev and Stesmans, 2000), and MgO's barriers on GaN are 2.3 eV for holes and 0.1 for electrons, against a measured 1.2 and 2.8 (Supardan and colleagues, 2019)."], "quench_ps": 13.8, "partly_crystallised": false, "density_g_cm3": 6.741, "optical_permittivity_zz": 3.888, "gap_ev": {"r2scan": 2.737, "hse06": 3.658, "dielectric_dependent_pbe0": 4.446, "dielectric_dependent_pbe0_with_vibrations": 4.371}, "cations": {"Er": {"anions_around": 6.5, "median_bond_angstrom": 2.297}, "Ga": {"anions_around": 4.0, "median_bond_angstrom": 1.881}}, "largest_force_left_ev_angstrom": 0.039, "structure_from_learned_potential": {"lattice_angstrom": [[11.786, 0.0, 0.0], [0.0, 11.786, 0.0], [0.0, 0.0, 11.786]], "sites_fractional": [["O", 0.4514, 0.7473, 0.837], ["Ga", 0.3118, 0.3886, 0.6713], ["O", 0.1837, 0.4031, 0.1224], ["O", 0.2264, 0.8553, 0.9133], ["O", 0.0006, 0.646, 0.6804], ["N", 0.7804, 0.1381, 0.0817], ["Er", 0.4027, 0.5047, 0.8997], ["Er", 0.1392, 0.1372, 0.7315], ["Ga", 0.2864, 0.4127, 0.2447], ["O", 0.8599, 0.4716, 0.7885], ["O", 0.0584, 0.0943, 0.5446], ["Ga", 0.8961, 0.5802, 0.2718], ["Er", 0.0591, 0.9054, 0.9715], ["O", 0.5056, 0.0015, 0.2447], ["Er", 0.145, 0.5928, 0.1002], ["Er", 0.8108, 0.3899, 0.4875], ["Er", 0.5411, 0.1764, 0.3658], ["Er", 0.338, 0.6641, 0.414], ["Er", 0.4118, 0.1889, 0.8674], ["O", 0.7661, 0.6425, 0.022], ["O", 0.2972, 0.2293, 0.6824], ["O", 0.2327, 0.0925, 0.2115], ["Er", 0.6547, 0.6961, 0.5818], ["O", 0.9749, 0.524, 0.1515], ["Er", 0.1755, 0.2944, 0.9718], ["O", 0.6243, 0.0751, 0.5181], ["Ga", 0.6933, 0.4001, 0.2576], ["Ga", 0.9843, 0.2022, 0.4593], ["Ga", 0.8119, 0.7995, 0.3874], ["O", 0.4479, 0.0057, 0.8985], ["N", 0.6516, 0.7913, 0.375], ["O", 0.231, 0.1414, 0.8944], ["Ga", 0.6024, 0.6536, 0.2911], ["O", 0.7011, 0.6657, 0.7622], ["Ga", 0.2181, 0.6962, 0.8775], ["Er", 0.3991, 0.0805, 0.5961], ["O", 0.4869, 0.9007, 0.6642], ["O", 0.9929, 0.3346, 0.5408], ["N", 0.3117, 0.6383, 0.0056], ["Ga", 0.4121, 0.7096, 0.1153], ["Ga", 0.6941, 0.2591, 0.0227], ["Ga", 0.2874, 0.2013, 0.3085], ["N", 0.5342, 0.1324, 0.7345], ["O", 0.8269, 0.3205, 0.2653], ["O", 0.8911, 0.8224, 0.977], ["N", 0.251, 0.7337, 0.7108], ["N", 0.5555, 0.6451, 0.1401], ["O", 0.1781, 0.3148, 0.3365], ["O", 0.4959, 0.2521, 0.5316], ["Er", 0.3205, 0.938, 0.3109], ["Ga", 0.6177, 0.2037, 0.6248], ["O", 0.0088, 0.0145, 0.1043], ["O", 0.3618, 0.1042, 0.4091], ["O", 0.7376, 0.5513, 0.2859], ["O", 0.3203, 0.4409, 0.5186], ["O", 0.5431, 0.1847, 0.0292], ["N", 0.6751, 0.9257, 0.8771], ["Ga", 0.8283, 0.1604, 0.2343], ["Ga", 0.8319, 0.9411, 0.8531], ["Ga", 0.7657, 0.0576, 0.4592], ["Ga", 0.4791, 0.3095, 0.1108], ["O", 0.8347, 0.7254, 0.5222], ["Ga", 0.1014, 0.4654, 0.8044], ["N", 0.8929, 0.7465, 0.2557], ["O", 0.9543, 0.4871, 0.382], ["Er", 0.0141, 0.3484, 0.2125], ["O", 0.6785, 0.5157, 0.5699], ["O", 0.3577, 0.7677, 0.2532], ["O", 0.5843, 0.5373, 0.9177], ["O", 0.3857, 0.3412, 0.9906], ["O", 0.7295, 0.3091, 0.6513], ["O", 0.8292, 0.1922, 0.4901], ["O", 0.702, 0.8783, 0.1379], ["Ga", 0.4133, 0.7597, 0.6846], ["O", 0.7139, 0.068, 0.3082], ["Er", 0.1287, 0.4547, 0.4658], ["Ga", 0.0306, 0.9642, 0.4631], ["Ga", 0.6305, 0.9154, 0.2773], ["Ga", 0.566, 0.9839, 0.7769], ["N", 0.1055, 0.9275, 0.3276], ["O", 0.4697, 0.6641, 0.578], ["Er", 0.5075, 0.4442, 0.5106], ["Ga", 0.6424, 0.5386, 0.0649], ["O", 0.8917, 0.8289, 0.7588], ["Er", 0.6194, 0.7362, 0.9185], ["O", 0.255, 0.414, 0.8319], ["Er", 0.8719, 0.2895, 0.7812], ["O", 0.0635, 0.8571, 0.5716], ["N", 0.9454, 0.0594, 0.8635], ["O", 0.164, 0.6385, 0.4828], ["Er", 0.5902, 0.0022, 0.0448], ["Ga", 0.815, 0.7724, 0.1066], ["O", 0.7226, 0.3092, 0.8821], ["Er", 0.8975, 0.6465, 0.8453], ["O", 0.3087, 0.8542, 0.4808], ["N", 0.405, 0.3016, 0.2527], ["Ga", 0.1498, 0.6351, 0.6356], ["O", 0.2403, 0.5512, 0.2861], ["O", 0.4645, 0.4337, 0.7212], ["Ga", 0.08, 0.0621, 0.2346], ["O", 0.5008, 0.5709, 0.3745], ["Ga", 0.0358, 0.8182, 0.243], ["O", 0.0121, 0.2506, 0.0546], ["O", 0.6378, 0.3443, 0.3907], ["O", 0.0989, 0.7767, 0.112], ["Ga", 0.9405, 0.7757, 0.623], ["N", 0.0862, 0.5963, 0.9007], ["Ga", 0.9258, 0.1245, 0.0114], ["Er", 0.6693, 0.4681, 0.7625], ["O", 0.869, 0.9404, 0.4483], ["O", 0.1545, 0.477, 0.6568], ["O", 0.2473, 0.0009, 0.6726], ["Ga", 0.2176, 0.8632, 0.6106], ["O", 0.0568, 0.3105, 0.8155], ["N", 0.9787, 0.1629, 0.3014], ["N", 0.6293, 0.3833, 0.1137], ["O", 0.4725, 0.8432, 0.0432], ["Ga", 0.3792, 0.869, 0.9211]]}, "structure_after_r2scan": {"lattice_angstrom": [[11.547, -0.142, 0.058], [-0.142, 11.751, -0.176], [0.058, -0.176, 11.799]], "sites_fractional": [["O", 0.4573, 0.7448, 0.8343], ["Ga", 0.3129, 0.3795, 0.6744], ["O", 0.1852, 0.4061, 0.1209], ["O", 0.2296, 0.8538, 0.9176], ["O", 0.9997, 0.6425, 0.6761], ["N", 0.7806, 0.1368, 0.0795], ["Er", 0.4048, 0.4997, 0.9015], ["Er", 0.1334, 0.1272, 0.7432], ["Ga", 0.2901, 0.42, 0.2429], ["O", 0.8566, 0.4788, 0.7852], ["O", 0.0503, 0.0999, 0.5546], ["Ga", 0.8991, 0.5809, 0.2775], ["Er", 0.0651, 0.9065, 0.9797], ["O", 0.5012, 0.0041, 0.2449], ["Er", 0.1474, 0.594, 0.1021], ["Er", 0.804, 0.3921, 0.4819], ["Er", 0.5387, 0.1763, 0.3685], ["Er", 0.3406, 0.6729, 0.4064], ["Er", 0.4103, 0.1794, 0.8728], ["O", 0.7702, 0.6418, 0.0159], ["O", 0.2978, 0.2216, 0.6927], ["O", 0.2351, 0.0928, 0.2135], ["Er", 0.6541, 0.6949, 0.5824], ["O", 0.9781, 0.5215, 0.1565], ["Er", 0.1751, 0.2971, 0.9707], ["O", 0.6096, 0.0748, 0.5135], ["Ga", 0.6917, 0.4002, 0.2545], ["Ga", 0.9765, 0.2029, 0.4663], ["Ga", 0.8073, 0.8017, 0.3853], ["O", 0.4515, 0.0036, 0.901], ["N", 0.645, 0.7928, 0.3719], ["O", 0.2269, 0.1389, 0.9022], ["Ga", 0.6002, 0.6503, 0.2896], ["O", 0.6965, 0.6665, 0.7577], ["Ga", 0.219, 0.6952, 0.8786], ["Er", 0.3977, 0.0808, 0.5967], ["O", 0.488, 0.8996, 0.6633], ["O", 0.9818, 0.3387, 0.5493], ["N", 0.3139, 0.637, 0.0016], ["Ga", 0.4147, 0.7101, 0.1146], ["Ga", 0.6996, 0.2576, 0.0169], ["Ga", 0.2872, 0.2072, 0.3105], ["N", 0.5351, 0.1326, 0.7355], ["O", 0.8264, 0.3216, 0.267], ["O", 0.8972, 0.8194, 0.975], ["N", 0.2514, 0.7361, 0.7113], ["N", 0.5568, 0.6415, 0.1382], ["O", 0.1772, 0.3236, 0.3344], ["O", 0.4933, 0.256, 0.534], ["Er", 0.3189, 0.9438, 0.313], ["Ga", 0.6132, 0.209, 0.6251], ["O", 0.005, 0.0112, 0.1123], ["O", 0.3574, 0.1103, 0.4124], ["O", 0.7371, 0.5516, 0.2902], ["O", 0.3146, 0.42, 0.521], ["O", 0.5431, 0.181, 0.0267], ["N", 0.6785, 0.9264, 0.8766], ["Ga", 0.8276, 0.161, 0.2337], ["Ga", 0.8394, 0.9363, 0.8534], ["Ga", 0.7559, 0.0563, 0.4578], ["Ga", 0.4804, 0.307, 0.1091], ["O", 0.8317, 0.7224, 0.5145], ["Ga", 0.1004, 0.4653, 0.8082], ["N", 0.8928, 0.7465, 0.2551], ["O", 0.9558, 0.4875, 0.386], ["Er", 0.0173, 0.3501, 0.2156], ["O", 0.6753, 0.5179, 0.5648], ["O", 0.3633, 0.7761, 0.2523], ["O", 0.587, 0.5367, 0.9139], ["O", 0.3868, 0.3382, 0.9883], ["O", 0.7246, 0.3207, 0.6463], ["O", 0.8178, 0.1939, 0.4933], ["O", 0.705, 0.8788, 0.1354], ["Ga", 0.4156, 0.7568, 0.684], ["O", 0.7106, 0.0692, 0.3069], ["Er", 0.1252, 0.4475, 0.4751], ["Ga", 0.0287, 0.967, 0.47], ["Ga", 0.6238, 0.913, 0.2725], ["Ga", 0.5694, 0.9849, 0.7762], ["N", 0.1055, 0.9337, 0.333], ["O", 0.4673, 0.6611, 0.5714], ["Er", 0.5009, 0.4463, 0.5062], ["Ga", 0.6463, 0.537, 0.0594], ["O", 0.89, 0.8226, 0.7548], ["Er", 0.6226, 0.7364, 0.9176], ["O", 0.2539, 0.4136, 0.8342], ["Er", 0.8718, 0.3041, 0.7641], ["O", 0.0631, 0.8558, 0.5692], ["N", 0.9624, 0.0478, 0.8684], ["O", 0.173, 0.6285, 0.4833], ["Er", 0.5971, 0.0028, 0.0433], ["Ga", 0.8182, 0.7709, 0.106], ["O", 0.7303, 0.3033, 0.8763], ["Er", 0.9006, 0.6508, 0.8435], ["O", 0.3102, 0.8585, 0.478], ["N", 0.4063, 0.3061, 0.252], ["Ga", 0.1531, 0.6316, 0.6359], ["O", 0.2501, 0.5645, 0.2718], ["O", 0.465, 0.4394, 0.7198], ["Ga", 0.0789, 0.0651, 0.2406], ["O", 0.4928, 0.566, 0.3694], ["Ga", 0.0384, 0.8214, 0.2444], ["O", 0.0172, 0.2476, 0.0617], ["O", 0.6325, 0.3456, 0.3874], ["O", 0.1057, 0.7778, 0.1145], ["Ga", 0.9397, 0.7687, 0.6183], ["N", 0.0831, 0.5984, 0.9018], ["Ga", 0.9304, 0.1214, 0.0115], ["Er", 0.666, 0.4742, 0.7548], ["O", 0.8635, 0.9429, 0.4519], ["O", 0.154, 0.4749, 0.6608], ["O", 0.2455, 0.0008, 0.6753], ["Ga", 0.2195, 0.8615, 0.6103], ["O", 0.0522, 0.3093, 0.8206], ["N", 0.9781, 0.1681, 0.3072], ["N", 0.6339, 0.3833, 0.1082], ["O", 0.4831, 0.8408, 0.0411], ["Ga", 0.3856, 0.8641, 0.9226]]}, "run_times": ["r²SCAN and HSE06 on the channel's crystal in our DFT code (8 atoms): 8 s on 16 vCPUs (Intel Xeon).", "melt, quench and vibrations of the glass with PET-MAD, 6 runs (118 atoms): 2,318 to 2,436 s each on 4 vCPUs (AMD EPYC).", "r²SCAN relaxation of the glass in our DFT code, 6 runs (118 atoms): 229 to 570 s each on 16 vCPUs (AMD EPYC, Intel Xeon).", "levels of the glass in our DFT code, once with HSE06 and twice with dielectric-dependent PBE0, 6 runs (118 atoms): 442 to 750 s each on 16 vCPUs (AMD EPYC, Intel Xeon).", "melt and quench of the insulator on the channel with PET-MAD, 10 runs (285 atoms): 1,213 to 3,569 s each on 16 vCPUs (AMD EPYC).", "r²SCAN relaxation of the stack in our DFT code, 10 runs (381 atoms): 244 to 696 s each on 16 vCPUs (AMD EPYC, Intel Xeon)."]}